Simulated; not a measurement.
{"defect": "interstitial K", "place": "2.0 Å into the amorphous SiO₂ from interface 1, the Si face, (0001), of 4H-SiC under SiO₂", "stack": "SiO₂ on the polar faces of 4H-SiC", "series": ["an interstitial at one place by the interface (at atom O253) in a stack of SiO₂ on the polar faces of 4H-SiC, by its element"], "model": "The clean cell has 282 atoms and is 11.1 × 11.1 Å in the plane. It repeats 15 Å of 4H-SiC and 11 Å of amorphous SiO₂, with no vacuum. In the plane the 4H-SiC has r²SCAN's lattice constant (a = 3.078 Å). The film is one small, fully bonded network of about 2.2 g/cm³, which stands in for the glass. Interface 1 has 11 Si–O bonds to the film, with one C adatom on three Si. Interface 2 has eight C–Si and three C–O bonds to the film. The cell is one of 48 networks that were annealed by switching bonds under a model of springs, with eight H atoms on chosen sorts of site. The learned potential PET-MAD relaxed the lowest, and r²SCAN chose among eight for a low energy, a clean gap, a small field in the channel and a usual density. The cell was aged until 47 anneals and pushes with PET-MAD proposed nothing that r²SCAN put 0.01 eV lower. r²SCAN then relaxed its atoms and its period. A real interface has many local structures, and this is only one.", "method": "Plane-wave PAW DFT in our DFT code, with waves that fade out about a cutoff of 510 eV and end at 561, the one k-point (¼, ¼, ¼) and 0.01 eV of Gaussian smearing. The meta-GGA r²SCAN and the screened hybrid HSE06 each relaxed all the atoms, at a fixed lattice. The learned potential PET-MAD, which knows no charge, relaxed 70 starts near this site and proposed 22 forms. Rough neutral single points, and then the relaxed states' orbitals, suggested which charges could be stable with the Fermi level between about -1.6 and 4.7 eV on HSE06's scale below. No charge past ±4 was tried, nor past ±2 in a cell that differs from the clean one only by an O atom or an added H. r²SCAN relaxed the likeliest forms, and some that were built by rule, with the charge +1, 0 or −1. In each charge that it held, it also relaxed any new form among the lowest two that another learned potential found from those forms and 32 or more distortions. That search had two rounds, whose starts and forms are counted together, repeats included. The second had more and other distortions, and handed up to twice as many forms to r²SCAN. HSE06 relaxed the lowest of them and further starts, with the charge +1, 0 or −1. Each charge's lowest state was then solved again, in every functional, with a free spin and a search for lower electronic states. A charge counts only if it stays at the defect. Its periodic images are removed by this study's own solution of Komsa and Pasquarello's model, with a Gaussian charge and a fitted dipole between layers of calculated permittivity, lined up at the far atoms. As a check, HSE06 relaxed each state again in a cell of twice the area, without that search. A layer's band edges are calculated apart, in the same functional on a k-mesh, and lined up by the potential at its inner atoms. They are the bulk material's, and lack a thin layer's confinement, though a monolayer's are those of the lone sheet. A crystal's have r²SCAN's shift from spin–orbit coupling, which nothing else has, and a glass's lie in the tails of its bands. No energy has vibrations or temperature.", "known_errors": "Against 10 measured levels of dangling bonds at Si and SiC under SiO₂, HSE06 was 0.58 eV off on average (28% of the gap). That failed our check, as it did no better between like cases than predicting no change. On Si its +1/0 levels were on average 0.31 eV too low (28%), and its 0/−1 levels 0.13 eV too high (12%). On SiC those of a C adatom over a second-layer C, which may not be the measured centre, were 2.01 eV too high (62%). On the hollow site, which was tried afterwards, its +1/0 level was 0.43 eV too low (13%), and its 0/−1 level 0.92 eV too high (28%). Against 46 measured levels of main-group defects in bulk crystals, placed in the middle of such stacks' channels, HSE06 gave a value for 43, and was 0.13 eV off on average (7% of the gap). That missed our marks, but beat predicting no change between like cases. Against 24 measured levels of transition metals placed likewise, HSE06 was 0.18 eV off on average (13% of the gap). That passed our check. Against 9 measured levels in insulators, which are less surely assigned, HSE06 gave a value for 7, and was 0.54 eV off on average (8% of the insulator's calculated gap), mostly too low. That missed our marks, but beat predicting no change between like cases. Against 36 measured valence offsets at insulators, HSE06 was 0.73 eV off on average (36% of their size), mostly too low. That missed our marks, but beat predicting no change between like cases. HSE06's isotropic hyperfine couplings were a median of 22% from 9 measured ones. That missed our marks, but beat predicting no change between like cases. This stack's HSE06 barrier for holes from 4H-SiC into amorphous SiO₂, at its (0001) face, is 0.64 eV (23%) under the median of 4 laboratories' measurements, which span 1.1 eV. This stack's HSE06 barrier for electrons from the valence edge of 4H-SiC into amorphous SiO₂, at its (0001) face, is 0.72 eV (12%) under one laboratory's measurement. A 4×4 k-mesh moved r²SCAN's formation energies of seven defects by up to 0.03 eV (about 1%) in a stack on Si that is 12 Å wide, and a Si vacancy's by 0.18 eV (about 5%) in one of 11 Å. The search for forms had one round unless the method says two, and it can miss a lower one, above all in a glass. After one round, a harder search put some charge over 0.1 eV lower in r²SCAN in 18 of 70 random defects, by 0.55 eV on average (19% of those formation energies) and up to 1.3. After two, a third round did so in 8 of 50 others, by 0.47 eV on average (23% of those formation energies) and up to 1.0. A state with fewer than two unpaired electrons had our DFT code's light search for lower electronic states, and its standard one lowered none of 180 such states. In 139 defects, VASP's r²SCAN levels on the same structures differed by 0.02 eV on average (0.8% of the first layer's HSE06 gap).", "notes": ["A cell of twice the area moves HSE06's energy of charge +1 by -1.33 eV, so the values aren't converged to better than that.", "In a cell of twice the area, charge +1 relaxed to other bonds, which is part of its change there.", "The defect may have further levels in its own layer's wider gap, since a charge whose orbital lies in the bands of 4H-SiC can't be kept on it here."], "conventions": "Edges, levels and orbitals count from each functional's own valence edge of 4H-SiC, where that layer comes nearest to the defect. A formation energy has the Fermi level there, and exchanges atoms with bcc K. A solid element has its r²SCAN structure, a dense k-mesh, and no spin unless it's Cr, Mn, Fe, Co or Ni. A hybrid's energy for a metal is a doubtful zero, as the program often warned there of an unstable state, and its search lowered Co and Ni by 0.1 to 0.3 eV an atom. Atoms keep their numbers in the clean stack. The near atoms' places count from the defect's centre, with z across the layers. Each is at its periodic image nearest that, so a bond may cross the cell's edge. An IAO charge is an atom's charge in our DFT code's intrinsic atomic orbitals. A distortion includes any shift of whole layers against each other, which so small a cell can exaggerate.", "band_edges_eV": {"HSE06": {"4H-SiC": {"valence": 0.0, "conduction": 3.13}, "amorphous SiO₂": {"valence": -2.26, "conduction": 5.21}}, "HISS": {"4H-SiC": {"valence": 0.0, "conduction": 3.67}, "amorphous SiO₂": {"valence": -2.62, "conduction": 5.92}}, "TASK": {"4H-SiC": {"valence": 0.0, "conduction": 2.96}, "amorphous SiO₂": {"valence": -2.09, "conduction": 6.41}}, "r²SCAN": {"4H-SiC": {"valence": 0.0, "conduction": 2.6}, "amorphous SiO₂": {"valence": -1.84, "conduction": 4.53}}, "G₀W₀ from HSE06, in the bulk crystal, on HSE06's scale, with no like correction to the defect's levels": {"known_error": "G₀W₀'s edges aren't shown to be better than the hybrids'. It has no vertex terms or vibrations, its gap of Si is 1.41 eV, or 26% over the 1.12 measured at room temperature, and a start from r²SCAN made seven crystals' gaps 6 to 15% narrower.", "4H-SiC": {"valence": -0.68, "conduction": 3.01}}}, "lowest held charges as the Fermi level rises through the gap of 4H-SiC": {"HSE06": ["+1", "0 (with carriers in a trap beside the site)", "−1 (with carriers in a trap beside the site)"], "HISS": ["+1", "0 (with carriers in a trap beside the site)", "−1 (with carriers in a trap beside the site)"], "TASK": ["+1", "0 (with carriers in a trap beside the site)", "−1 (with carriers in a trap beside the site)"], "r²SCAN": ["+1", "0 (with carriers in a trap beside the site)", "−1 (with carriers in a trap beside the site)"]}, "agreement_of_the_functionals": {"formation_energies_of_one_sign": "2 of 3"}, "run_times": ["r²SCAN relaxation in our DFT code (282 atoms): 48 s on 16 vCPUs (AMD EPYC).", "search of the defect's forms with the learned potential PET-MAD, 2 runs (283 atoms): 935 to 1,052 s each on 16 vCPUs (AMD EPYC).", "r²SCAN single point with a search for lower states in our DFT code (282 atoms): 100 s on 16 vCPUs (AMD EPYC).", "r²SCAN rough single points on the proposed forms in our DFT code, 4 runs (283 atoms): 82 to 134 s each on 16 vCPUs (AMD EPYC 9755, Intel Xeon 6975P-C, Intel Xeon Platinum 8488C).", "r²SCAN relaxation in our DFT code, 14 runs (282 to 283 atoms): 12 to 23 s each on one H100.", "relaxations with a learned potential, and not DFT, 6 runs (283 atoms): 12 to 24 s each on one shared H100.", "r²SCAN single point with a search for lower states in our DFT code, 3 runs (283 atoms): 11 to 17 s each on one H100.", "HSE06 relaxation in our DFT code (282 atoms): 221 s on 16 vCPUs (AMD EPYC).", "HSE06 single point with a search for lower states in our DFT code (282 atoms): 29 s on one H200.", "HSE06 relaxation in our DFT code, 6 runs (283 to 565 atoms): 14 to 75 s each on one H100.", "HSE06 single point with a search for lower states in our DFT code, 5 runs (283 atoms): 32 to 83 s each on one H100.", "HISS single point with a search for lower states in our DFT code, 3 runs (283 atoms): 46 to 58 s each on one H100.", "HISS single point with a search for lower states in our DFT code (282 atoms): 53 s on one H200.", "TASK single point with a search for lower states in our DFT code, 3 runs (283 atoms): 11 to 16 s each on one H100.", "TASK single point with a search for lower states in our DFT code (282 atoms): 84 s on 16 vCPUs (AMD EPYC).", "HSE06 relaxation in our DFT code (564 atoms): 32 s on one H200."]}